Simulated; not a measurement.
{"formula": "K2InSn2Cl7", "space_group": "Imm2", "property": "orbital make-up of the electronic states", "method": {"name": "r²SCAN+rVV10, with Löwdin's projections of the states", "program": "our DFT code", "known_error": "In our tests on 61 crystals, our DFT code and VASP agreed within 0.05 eV on a centre and 1 point on a share nine times in ten, but another choice of orbitals often changes a share by 10 to 60% of itself, and typically moves a centre by 0.1 eV, or by 0.3 for an early metal's d and 0.7 for a metal's p."}, "notes": ["Our DFT code projects the states on free atoms' orbitals, made orthogonal by Löwdin's method, and our own script averages over energy, so counts and shares are approximate.", "A shell's centre is the mean energy of the middle 80% of its filled states, over all its element's atoms, and its marks are the means around their 10% and 90% points. Its count includes its share of the bonds, so a formally empty shell has one too.", "Energies are from the valence-band top, and states are counted down to −17 eV. A shell may have gaps between its marks, so its centre is a mean and needn't be a level. Weight in a distant band can pull a mark far out, and the centre too.", "The shares of the highest filled and the lowest empty state are means over any states that are degenerate with them. Those within 0.3 eV can differ, since a flatter band nearby can outweigh that state.", "The rest of the states lies in shells that aren't named, such as most elements' outer s, or in no orbital, as between the atoms. Most metals' empty p shells aren't projected on, so their neighbours' counts and shares take in part of that weight.", "These states are calculated without spin–orbit coupling, which would split In 5p and Sn 5p.", "The remaining notes are on the crystal's structure and ground state.", "The gap of a halide in r²SCAN+rVV10 is typically 25 to 35% too narrow, by our tests.", "With spin–orbit coupling a gap in r²SCAN+rVV10 is usually too narrow, so it needn't be nearer the real one than the gap without."], "caution": "The crystal's structure or ground state is in some doubt; see the notes after the results.", "values": {"filled_shells": {"K 3p": {"electrons_per_atom": 6.0, "centre_eV": -13.09, "lower_mark_eV": -13.2, "upper_mark_eV": -12.9}, "In 5s": {"electrons_per_atom": 2.0, "centre_eV": -2.58, "lower_mark_eV": -4.6, "upper_mark_eV": -1.2}, "In 5p": {"electrons_per_atom": 0.6, "centre_eV": null, "lower_mark_eV": null, "upper_mark_eV": -1.7}, "Sn 5s": {"electrons_per_atom": 1.9, "centre_eV": -5.11, "lower_mark_eV": -8.9, "upper_mark_eV": -0.7}, "Sn 5p": {"electrons_per_atom": 1.4, "centre_eV": null, "lower_mark_eV": null, "upper_mark_eV": -1.5}, "Cl 3p": {"electrons_per_atom": 5.5, "centre_eV": -2.96, "lower_mark_eV": -4.6, "upper_mark_eV": -2.0}}, "shares_within_0.3_eV_of_the_valence_band_top_percent": {"Cl 3p": 51, "Sn 5s": 33, "Sn 5p": 13, "the rest": 2}, "shares_within_0.3_eV_of_the_conduction_band_bottom_percent": {"Sn 5p": 73, "In 5p": 8, "Cl 3p": 5, "the rest": 14}, "shares_of_the_highest_filled_state_percent": {"Cl 3p": 51, "Sn 5s": 34, "Sn 5p": 13, "the rest": 2}, "shares_of_the_lowest_empty_state_percent": {"Sn 5p": 74, "In 5p": 10, "Cl 3p": 2, "the rest": 15}}, "structure": {"cell": {"a": 5.576, "b": 23.839, "c": 6.042}, "sites": [["K", "4d", 0, 0.2817, 0], ["In", "2a", 0, 0, 0.4253], ["Sn", "4d", 0, 0.3891, 0.5659], ["Cl", "2b", 0, 0.5, 0.6634], ["Cl", "4d", 0, 0.1006, 0.0919], ["Cl", "4d", 0, 0.2673, 0.4937], ["Cl", "4d", 0, 0.4064, 0.1593]], "relaxed_in": "r²SCAN+rVV10", "starting_structure": "a calculated one from the Alexandria database"}, "ground_state": {"method": "r²SCAN+rVV10", "program": "our DFT code", "energy_above_hull_meV_per_atom": 119, "magnetic_order": "none"}, "notes_on_the_results": {"notes": ["Part of In 5p lies far down, among the s bands, which pull its lower mark down to −15.5 eV, and can pull its centre too, which comes out at −5.00 eV, so neither is given as a value.", "Part of Sn 5p lies far down, among the s bands, which pull its lower mark down to −15.3 eV, and can pull its centre too, which comes out at −5.31 eV, so neither is given as a value.", "The highest energy at which K 3p holds most of the states is −12.81 eV, and the next band begins 5.05 eV above that.", "The remaining notes are on the crystal's structure and ground state.", "The crystal's relaxation moved far from the starting structure."]}, "run_times": {"this_property": ["Our DFT code, r²SCAN+rVV10 single point with density of states (12 atoms, 5×5×5 k-mesh, 10×10×10 k-mesh for the density of states): 93 s on 16 vCPUs (Intel Xeon)."]}}